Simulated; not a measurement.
{"formula": "(NH4)3Zr2(SO4)F9·2H2O", "space_group": "C2/m", "property": "electric field gradients and quadrupole couplings", "method": {"name": "r²SCAN+rVV10", "program": "dft", "known_error": "In our tests on 74 crystals, 83 quadrupole couplings of various elements lay typically 10% from the measured ones, and within 25% four times in five, though small ones can be far off."}, "notes": ["The gradients are for atoms at rest. Vzz is the tensor's principal value of largest size. A coupling is the size of eQVzz/h, for the isotope's tabulated quadrupole moment Q (Stone, IAEA, INDC(NDS)-0833, 2021). A site's number counts its element's sites in the structure's order.", "Our tests had no ²H, and no ¹⁴N in a molecule. Where water or a CH₃, NH₃ or NH₄ group turns, a measured coupling is an average, and can be far smaller.", "The remaining notes are on the crystal's structure and ground state.", "The gap in r²SCAN+rVV10 is typically 20 to 30% too narrow, by our tests."], "caution": "Some of these results are doubtful; see the notes after them.", "values": {"sites": {"N1": {"Vzz_1e21_V_per_m2": -0.59, "asymmetry": 0.99, "isotope": "14N", "quadrupole_coupling_size_MHz": 0.289, "highest_NQR_line_MHz": 0.289}, "N2": {"Vzz_1e21_V_per_m2": -0.28, "asymmetry": 0.41, "Vzz_axis": "towards a neighbouring H", "isotope": "14N", "quadrupole_coupling_size_MHz": 0.139, "highest_NQR_line_MHz": 0.119}, "N3": {"Vzz_1e21_V_per_m2": 0.166, "asymmetry": 0.98, "isotope": "14N", "quadrupole_coupling_size_MHz": 0.082, "highest_NQR_line_MHz": 0.082}, "H1": {"Vzz_1e21_V_per_m2": 3.02, "asymmetry": 0.02, "isotope": "2H", "quadrupole_coupling_size_MHz": 0.209, "highest_NQR_line_MHz": 0.158}, "H2": {"Vzz_1e21_V_per_m2": 3.1, "asymmetry": 0.02, "isotope": "2H", "quadrupole_coupling_size_MHz": 0.215, "highest_NQR_line_MHz": 0.162}, "H3": {"Vzz_1e21_V_per_m2": 3.3, "asymmetry": 0.01, "isotope": "2H", "quadrupole_coupling_size_MHz": 0.228, "highest_NQR_line_MHz": 0.172}, "H4": {"Vzz_1e21_V_per_m2": 3.24, "asymmetry": 0.02, "isotope": "2H", "quadrupole_coupling_size_MHz": 0.224, "highest_NQR_line_MHz": 0.169}, "H5": {"Vzz_1e21_V_per_m2": 3.34, "asymmetry": 0.01, "isotope": "2H", "quadrupole_coupling_size_MHz": 0.231, "highest_NQR_line_MHz": 0.174}, "H6": {"Vzz_1e21_V_per_m2": 2.67, "asymmetry": 0.01, "isotope": "2H", "quadrupole_coupling_size_MHz": 0.185, "highest_NQR_line_MHz": 0.139}, "H7": {"Vzz_1e21_V_per_m2": 3.27, "asymmetry": 0.15, "isotope": "2H", "quadrupole_coupling_size_MHz": 0.226, "highest_NQR_line_MHz": 0.178}, "H8": {"Vzz_1e21_V_per_m2": 2.83, "asymmetry": 0.15, "isotope": "2H", "quadrupole_coupling_size_MHz": 0.195, "highest_NQR_line_MHz": 0.154}, "H9": {"Vzz_1e21_V_per_m2": 2.9, "asymmetry": 0.01, "isotope": "2H", "quadrupole_coupling_size_MHz": 0.2, "highest_NQR_line_MHz": 0.151}, "H10": {"Vzz_1e21_V_per_m2": 3.07, "asymmetry": 0.01, "isotope": "2H", "quadrupole_coupling_size_MHz": 0.212, "highest_NQR_line_MHz": 0.159}, "Zr": {"Vzz_1e21_V_per_m2": -4.77, "asymmetry": 0.64, "isotope": "91Zr", "quadrupole_coupling_size_MHz": 20.3, "highest_NQR_line_MHz": 5.7}, "S": {"Vzz_1e21_V_per_m2": 0.64, "asymmetry": 0.63, "isotope": "33S", "quadrupole_coupling_size_MHz": 1.07, "highest_NQR_line_MHz": 0.572}, "O1": {"Vzz_1e21_V_per_m2": 13.5, "asymmetry": 0.09, "isotope": "17O", "quadrupole_coupling_size_MHz": 8.38, "highest_NQR_line_MHz": 2.51}, "O2": {"Vzz_1e21_V_per_m2": 13.1, "asymmetry": 0.22, "isotope": "17O", "quadrupole_coupling_size_MHz": 8.13, "highest_NQR_line_MHz": 2.42}, "O3": {"Vzz_1e21_V_per_m2": -14.1, "asymmetry": 0.58, "isotope": "17O", "quadrupole_coupling_size_MHz": 8.75, "highest_NQR_line_MHz": 2.48}, "O4": {"Vzz_1e21_V_per_m2": 13.3, "asymmetry": 0.13, "isotope": "17O", "quadrupole_coupling_size_MHz": 8.21, "highest_NQR_line_MHz": 2.45}, "F1": {"Vzz_1e21_V_per_m2": 10.9, "asymmetry": 0.09}, "F2": {"Vzz_1e21_V_per_m2": 5.74, "asymmetry": 0.47}, "F3": {"Vzz_1e21_V_per_m2": 5.37, "asymmetry": 0.52}, "F4": {"Vzz_1e21_V_per_m2": -4.14, "asymmetry": 0.98}, "F5": {"Vzz_1e21_V_per_m2": 5.09, "asymmetry": 0.55}, "F6": {"Vzz_1e21_V_per_m2": 4.26, "asymmetry": 0.97}}}, "structure": {"cell": {"a": 12.12, "b": 10.048, "c": 11.831, "beta": 116.72}, "sites": [["N", "4g", 0, 0.1822, 0], ["N", "4i", 0.3122, 0, 0.7107], ["N", "4i", 0.3287, 0, 0.3455], ["H", "4i", 0.3678, 0, 0.6663], ["H", "4i", 0.3716, 0, 0.4423], ["H", "4i", 0.363, 0, 0.8065], ["H", "4i", 0.3952, 0, 0.3152], ["H", "8j", 0.0392, 0.2394, 0.0793], ["H", "8j", 0.0688, 0.1239, 0.9967], ["H", "8j", 0.0965, 0.3347, 0.8235], ["H", "8j", 0.1712, 0.1949, 0.8474], ["H", "8j", 0.2265, 0.4171, 0.6862], ["H", "8j", 0.2438, 0.4178, 0.3164], ["Zr", "8j", 0.0648, 0.1796, 0.387], ["S", "4i", 0.2964, 0, 0.0006], ["O", "4i", 0.1826, 0, 0.0173], ["O", "4i", 0.4061, 0, 0.1287], ["O", "8j", 0.0919, 0.2418, 0.7958], ["O", "8j", 0.1977, 0.3791, 0.0681], ["F", "4f", 0.25, 0.25, 0.5], ["F", "4i", 0.0305, 0, 0.706], ["F", "4i", 0.1734, 0, 0.4578], ["F", "8j", 0.048, 0.3733, 0.4023], ["F", "8j", 0.1004, 0.1666, 0.5829], ["F", "8j", 0.1398, 0.1868, 0.2667]], "relaxed_in": "r²SCAN+rVV10", "starting_structure": "a measured one from the Crystallography Open Database"}, "ground_state": {"method": "r²SCAN+rVV10", "program": "dft", "energy_above_hull_meV_per_atom": 0, "magnetic_order": "none"}, "notes_on_the_results": {"notes": ["By Löwdin's projections, N1's p orbital along the axis of Vzz holds 1.42 electrons, and the two across it 1.40 each on average; N2's p orbital along the axis of Vzz holds 1.41 electrons, and the two across it 1.40 each on average; N3's p orbital along the axis of Vzz holds 1.41 electrons, and the two across it 1.41 each on average. These counts move charge from anions to cations, so they compare only between sites with like neighbours, and to about 0.03 electron. In our tests an imbalance of under 0.2 electron followed the gradient poorly.", "Where the asymmetry is near 1, Vzz's sign and axis say little."]}, "run_times": {"this_property": ["r²SCAN+rVV10 single point with electric field gradients (74 atoms, 60 k-points): 23 s on 16 vCPUs (AMD EPYC).", "r²SCAN+rVV10 single point (74 atoms, 60 k-points): 55 s on 16 vCPUs (Intel Xeon).", "Together these used 21 vCPU-minutes."]}}